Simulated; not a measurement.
{"formula": "TlCaLaBr6", "space_group": "P-31c", "property": "refractive index and optical absorption", "method": {"name": "r²SCAN+rVV10 by independent particles, moved to HSE06's gap, without excitons, local fields, phonons or spin–orbit coupling", "program": "dft", "known_error": "In our tests on 54 crystals with direct gaps over 1.2 eV, it missed the refractive index measured below the gap by 3% on average, while Abbe numbers were about a quarter too high, and absorption near the edge was often only half the measured."}, "notes": ["If p, d or f levels of Tl form a band edge, spin–orbit coupling mixes them, which can brighten a weak or forbidden transition, though not one that parity forbids, and can shrink the spread between polarisations. r²SCAN+rVV10 misplaces the f levels of La, so the transitions from or to them are unreliable.", "The onsets share the error of HSE06's gap. In our tests on ten halides of Tl or Pb, HSE06 without spin–orbit coupling missed the measured gap by 0.3 eV on average, either way.", "In our tests on five halides of Tl or Pb, HSE06's gap with the coupling was 0.4 to 1.0 eV narrower than the measured one.", "The remaining notes are on the crystal's structure and ground state.", "Without spin–orbit coupling, the gap in r²SCAN+rVV10 of a halide of Tl or Pb is typically about 10% too narrow.", "With spin–orbit coupling a gap in r²SCAN+rVV10 is usually too narrow, so it needn't be nearer the real one than the gap without."], "caution": "Some of these results are doubtful; see the notes after them.", "values": {"refractive_index_at_long_wavelengths": 1.82, "electronic_permittivity": 3.33, "refractive_index_at_589_nm": 1.87, "refractive_index_at_589_nm_by_polarisation": {"across c": 1.87, "along c": 1.85}, "birefringence_at_long_wavelengths": 0.021, "birefringence_at_589_nm": 0.022, "abbe_number": 28, "onset_of_direct_absorption_at_1_per_μm_eV": 4.95, "onset_above_band_gap_eV": 0.42, "onset_of_direct_absorption_at_10_per_μm_eV": 5.23, "direct_absorption_at_589_nm_per_μm": 0, "efficiency_of_an_ideal_solar_cell_0.5_μm_thick_by_direct_absorption_percent": 0.0}, "structure": {"cell": {"a": 7.561, "c": 13.561}, "sites": [["Tl", "2b", 0, 0, 0], ["Ca", "2c", "1/3", "2/3", 0.25], ["La", "2d", "2/3", "1/3", 0.25], ["Br", "12i", 0.006, 0.3712, 0.128]], "relaxed_in": "r²SCAN+rVV10", "starting_structure": "a calculated one from the Alexandria database"}, "ground_state": {"method": "r²SCAN+rVV10", "program": "dft", "energy_above_hull_meV_per_atom": 67, "magnetic_order": "none"}, "notes_on_the_results": {"notes": ["Every transition is moved up by 1.03 eV, which makes the least direct gap 4.75 eV, as in HSE06. The band gap in HSE06 is 4.54 eV, and without phonons nothing is absorbed between the two.", "The transition across r²SCAN+rVV10's least direct gap, at Γ, is forbidden or nearly so: its Kane energy 2|p|²/m is under 0.01 eV. The first transition at that point whose mean Kane energy is 1 eV or more lies 0.55 eV higher.", "Some polarisation reaches 1 per μm at 4.89 eV, and at 4.98 eV all of them do, a spread of 0.10 eV. By axis, it is first reached at 4.98 eV across c and 4.89 eV along c.", "Up to 12 eV, the mean ε₂, smoothed by 0.1 eV, has peaks of 2.9 at 5.8 eV, 5.2 at 6.6 eV and 3.6 at 9.6 eV.", "Spin–orbit coupling, which is left out, narrows the least direct gap by 0.37 eV, and may move the onsets by as much."]}, "run_times": {"this_property": ["HSE06 single point with band energies (18 atoms, 12 k-points, bands at 2 k-points): 21 s on 16 vCPUs (AMD EPYC).", "r²SCAN+rVV10 single point with independent-particle optics (18 atoms, 32 k-points, 223 bands, k·p interpolation between the k-points): 3.6 min on 4 vCPUs (Intel Xeon).", "r²SCAN+rVV10 single point with independent-particle optics (18 atoms, 32 k-points, 1 k-point for the optics, 86 empty bands): 73 s on 4 vCPUs (Intel Xeon).", "Together these used 25 vCPU-minutes."]}}